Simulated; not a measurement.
{"property": "how strain changes a point defect's energies", "host": "L1₂ Al3Sc", "formula": "Al3Sc", "defect": "Mn on a site of Sc", "symbol": "Mn_Sc", "method": "Plane-wave PAW DFT, in a supercell of 108 sites with 6×6×6 k-points, Methfessel–Paxton smearing of 0.2 eV and the defect's own symmetry, at 0 K and without vibrations, dispersion or spin–orbit coupling. It started on that site and was rattled and relaxed, and no other site was searched. PBEsol relaxed the atoms to 0.005 eV/Å without strain, and to 0.01 at each strain of the series. r²SCAN and RPBE each moved the atoms again, without strain. Each method has its own lattice and elastic constants, and its cutoff's middle is 390 eV in PBEsol, 570 eV in r²SCAN and 390 eV in RPBE. Each relaxed cell was searched for lower electronic states of that symmetry. A strained one starts from the unstrained structure and magnetic order, so another form may come lower under strain. Dipoles come from the stress less the perfect supercell's, averaged over the defect's own symmetry.", "known_error": "On about 4×4×4 k-points the main method (PBEsol, or RPBE in Fe, Co and Ni) missed 63 measured volumes of solutes and vacancies in elemental metals by just over 25% of their mean size on average, with every clear sign right, which narrowly fails a mark that was set beforehand. It was worst in iron and for both vacancies that were checked, whose contractions came out about twice the measured ones. No compound was checked. The series' departures from straight lines depend on the k-mesh, and are unsure.", "definitions": "Strain and stress are positive in tension. The conventional cell's a lies along x and its b in the plane of x and y, and tensors are listed as xx, yy, zz, yz, xz and xy. The elastic dipole is minus the formation energy's slope in the strain, with the atoms' chemical potentials fixed. The relaxation volume is that energy's slope in the pressure, where 1 Å³ is 6.24 meV/GPa. It's the crystal's change of volume at a fixed number of sites. An atom's listed neighbours are only its nearest, and may leave out bonds that are over about a tenth longer. Under biaxial strain the crystal is a film on the named plane with a free face, and under uniaxial stress a bar along the named direction with free sides, both by linear elasticity.", "notes": [], "host_crystal": {"space_group": "Pm-3m", "a_b_c_Å": {"PBEsol": [4.071, 4.071, 4.071], "r²SCAN": [4.086, 4.086, 4.086], "RPBE": [4.138, 4.138, 4.138]}, "volume_per_atom_Å3": {"PBEsol": 16.87, "r²SCAN": 17.06, "RPBE": 17.71}, "bulk_modulus_GPa": {"PBEsol": 92, "r²SCAN": 94, "RPBE": 83}, "elastic_constants_in_PBEsol_GPa": {"C11": 192, "C12": 42, "C44": 78}}, "structure_in_PBEsol": {"point_group_within_0.04_Å": "m-3m", "in_words": "One Mn has 12 Al at 2.81 Å, and lies on a site of Sc, which in the perfect crystal has 12 neighbours at a mean 2.88 Å. The largest moments, in μB, are 2.83 on Mn.", "nearest_atoms_Å": ["Mn 0.00 0.00 0.00", "Al 0.00 1.99 1.99", "Al 1.99 0.00 1.99", "Al 1.99 1.99 0.00", "Al 0.00 -1.99 -1.99", "Al -1.99 -1.99 0.00", "Al 0.00 1.99 -1.99", "Al 1.99 0.00 -1.99", "Al -1.99 0.00 1.99", "Al -1.99 1.99 0.00", "Al -1.99 0.00 -1.99", "Al 0.00 -1.99 1.99", "Al 1.99 -1.99 0.00"]}, "change_in_the_cell's_moment_μB": {"PBEsol": 3.0, "r²SCAN": 3.6, "RPBE": 3.3}, "guest's_moment_μB": {"PBEsol": 2.8, "r²SCAN": 3.5, "RPBE": 3.1}, "Bader_charges_and_volumes_in_PBEsol": "Mn -0.27 e and 16.3 Å³; the perfect host's Al -0.36 e and 18.4 Å³; the perfect host's Sc +1.09 e and 12.2 Å³", "elastic_dipole_eV": {"PBEsol": [-4.8, -4.8, -4.8, 0.0, 0.0, 0.0], "r²SCAN": [-3.8, -3.8, -3.8, 0.0, 0.0, 0.0], "RPBE": [-3.9, -3.9, -3.9, 0.0, 0.0, 0.0]}, "relaxation_volume_Å3": {"PBEsol": -8.4, "r²SCAN": -6.4, "RPBE": -7.6}, "slopes_of_the_formation_energy": {"meV_per_%_of_biaxial_strain": {"(0 0 1)": {"PBEsol": 75, "r²SCAN": 60, "RPBE": 61}}, "meV_per_%_of_strain_under_uniaxial_stress": {"[1 0 0]": {"PBEsol": 31, "r²SCAN": 25, "RPBE": 25}}}, "agreement_of_the_methods": "Each of the defect's volumes and slopes has 3 methods. Of the 3 that aren't close to zero, they agree on every sign, and their range is a median 20% of the largest size.", "series_in_PBEsol": {"hydrostatic_pressure": {"volume_change_%": [-1.5, 0.0, 1.5], "pressure_GPa": [1.42, 0.0, -1.33], "defect": {"change_in_formation_energy_meV": [-74, 0, 70], "mean_distance_from_Mn_to_its_12_nearest_Al_Å": [2.797, 2.811, 2.825]}}, "biaxial_strain_on_(0 0 1)": {"strain_%": [-2.0, -1.0, 0.0, 1.0, 2.0], "stress_GPa": [-4.75, -2.26, 0.0, 2.05, 3.88], "volume_change_per_unit_strain": 1.56, "defect": {"change_in_formation_energy_meV": [-182, -83, 0, 68, 121], "mean_distance_from_Mn_to_its_12_nearest_Al_Å": [2.782, 2.796, 2.811, 2.824, 2.838]}}, "uniaxial_stress_along_[1 0 0]": {"strain_%": [-1.0, 0.0, 1.0], "stress_GPa": [-1.79, 0.0, 1.74], "volume_change_per_unit_strain": 0.64, "defect": {"change_in_formation_energy_meV": [-35, 0, 27], "mean_distance_from_Mn_to_its_12_nearest_Al_Å": [2.805, 2.811, 2.816]}}}, "run_times": ["PBEsol relaxation, in the DFT code (108 atoms): 33 s on 32 vCPUs (AMD EPYC).", "PBEsol relaxation and search for lower states of the perfect supercell, in the DFT code (108 atoms): 32 s on 32 vCPUs (AMD EPYC).", "PBEsol relaxation and search for lower states, in the DFT code (108 atoms): 54 s on 32 vCPUs (AMD EPYC).", "PBEsol relaxations and searches for lower states under strain of the perfect supercell, in the DFT code, 3 runs (108 atoms): 64 to 221 s each on 32 vCPUs (AMD EPYC).", "PBEsol relaxations and searches for lower states under strain, in the DFT code, 3 runs (108 atoms): 95 to 392 s each on 32 vCPUs (AMD EPYC).", "r²SCAN relaxation and search for lower states of the perfect supercell, in the DFT code (108 atoms): 53 s on 32 vCPUs (AMD EPYC).", "r²SCAN relaxation and search for lower states, in the DFT code (108 atoms): 147 s on 32 vCPUs (AMD EPYC).", "RPBE relaxation and search for lower states of the perfect supercell, in the DFT code (108 atoms): 46 s on 32 vCPUs (AMD EPYC).", "RPBE relaxation and search for lower states, in the DFT code (108 atoms): 77 s on 32 vCPUs (AMD EPYC)."]}